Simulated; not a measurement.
{"formula": "Sc5Ga2", "space_group": "Ibam", "property": "orbital make-up of the electronic states", "method": {"name": "r²SCAN, with Löwdin's projections of the states", "program": "our DFT code", "known_error": "In our tests on 61 crystals, our DFT code and VASP agreed within 0.05 eV on a centre and 1 point on a share nine times in ten, but another choice of orbitals often changes a share by 10 to 60% of itself, and typically moves a centre by 0.1 eV, or by 0.3 for an early metal's d and 0.7 for a metal's p."}, "notes": ["Our DFT code projects the states on free atoms' orbitals, made orthogonal by Löwdin's method, and our own script averages over energy, so counts and shares are approximate.", "A shell's centre is the mean energy of the middle 80% of its filled states, over all its element's atoms, and its marks are the means around their 10% and 90% points. Its count includes its share of the bonds, so a formally empty shell has one too.", "Energies are from the Fermi level, and states are counted down to −17 eV. A shell may have gaps between its marks, so its centre is a mean and needn't be a level. Weight in a distant band can pull a mark far out, and the centre too.", "Densities of states are of both spins, and are converged to about 5%, except beside narrow peaks and in dips. Those at the Fermi level are averaged over about 0.1 eV, so beside a steep edge they take in its tail.", "The rest of the states lies in shells that aren't named, such as most elements' outer s, or in no orbital, as between the atoms. Most metals' empty p shells aren't projected on, so their neighbours' counts and shares take in part of that weight.", "The d shell of Sc is wide enough to take in part of the neighbours' states, so its weight in the filled states and at the Fermi level can be too high."], "caution": "The crystal's structure or ground state is in some doubt; see the notes after the results.", "values": {"filled_shells": {"Sc 3d": {"electrons_per_atom": 1.8, "centre_eV": -1.16, "lower_mark_eV": -3.8, "upper_mark_eV": -0.1}, "Ga 4s": {"electrons_per_atom": 1.3, "centre_eV": -6.48, "lower_mark_eV": -7.2, "upper_mark_eV": -4.5}, "Ga 4p": {"electrons_per_atom": 2.9, "centre_eV": -1.88, "lower_mark_eV": -3.4, "upper_mark_eV": -0.7}}, "states_at_the_fermi_level_per_eV_per_atom": 0.94, "mean_states_per_eV_per_atom_in_ranges_from_the_fermi_level": {"−1.5 to 0 eV": 0.9, "−0.3 to 0 eV": 1.09, "0 to 0.3 eV": 0.95, "0 to 1.5 eV": 1.11}, "shares_at_the_fermi_level_percent": {"Sc 3d": 83, "Ga 4p": 7, "the rest": 9}, "states_at_the_fermi_level_per_eV_per_atom_of_its_element": {"Sc 3d": 1.1, "Ga 4s": 0.016, "Ga 4p": 0.25}}, "structure": {"cell": {"a": 7.325, "b": 13.664, "c": 5.995}, "sites": [["Sc", "4a", 0, 0, 0.25], ["Sc", "8g", 0, 0.2305, 0.25], ["Sc", "8j", 0.1532, 0.416, 0], ["Ga", "8j", 0.227, 0.6246, 0]], "relaxed_in": "r²SCAN", "starting_structure": "a calculated one from the Alexandria database"}, "ground_state": {"method": "r²SCAN", "program": "our DFT code", "energy_above_hull_meV_per_atom": 66, "magnetic_order": "ferromagnetic", "kind_of_order_is_decided_in_this_method": false}, "notes_on_the_results": {"notes": ["Within 1.5 eV of the Fermi level the density of states, per eV and atom and averaged over about 0.1 eV, is highest (1.40) at +0.70 eV. Within 1.5 eV of the Fermi level it is lowest (0.70) at −0.45 eV.", "The remaining notes are on the crystal's structure and ground state.", "The magnetic order is undecided, since the lowest states are too close to rank with confidence. DFT often gives a metal weak moments that the real one lacks, so this one's may not be real."]}, "run_times": {"this_property": ["Our DFT code, r²SCAN single point with density of states (14 atoms, 7×7×7 k-mesh, 12×12×12 k-mesh for the density of states, spin-polarised): 2.7 min on 16 vCPUs (AMD EPYC)."]}}